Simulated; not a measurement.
{"formula": "TlPbO(AsO4)", "space_group": "C2/c", "property": "effective masses", "method": {"name": "r²SCAN without spin–orbit coupling or phonons, as the bare bands' conductivity masses, averaged over each edge's carriers at 300 K", "program": "The DFT code and BoltzTraP2 26.3.1", "known_error": "We have no test on bands as narrow as its holes', whose masses depend strongly on the functional, and whose real carriers often hop as small polarons, while in our tests the electrons' masses of 12 semiconductors were 8% off HSE06's."}, "notes": ["A carrier's mass is the harmonic mean over directions.", "The distance to the next band is the least at one k-point, among the states within 0.1 eV of the edge.", "Spin–orbit coupling on its heavy atoms can change the masses markedly.", "Coordinates of k are in the reciprocal axes of the conventional cell.", "The remaining notes are on the crystal's structure and ground state.", "The gap in r²SCAN is typically 20 to 30% too narrow, by our tests."], "structure": {"cell": {"a": 7.133, "b": 10.017, "c": 7.215, "beta": 112.19}, "sites": [["Tl", "4a", 0, 0, 0], ["Pb", "4e", 0, 0.327, 0.25], ["As", "4e", 0, 0.6789, 0.25], ["O", "4e", 0, 0.095, 0.25], ["O", "8f", 0.1153, 0.223, 0.6296], ["O", "8f", 0.1642, 0.4178, 0.9308]], "relaxed_in": "r²SCAN", "starting_structure": "a calculated one from the Alexandria database"}, "values": {"electron_mass_mₑ": 1.8, "electron_masses_by_direction_mₑ": {"at 7° from c": 1.1, "at 7° from the normal to the bc plane": 2.1, "along b": 4.1}, "electron_density_of_states_mass_mₑ": 3.9, "effective_density_of_conduction_states_at_300_K_per_cm3": 1.9e+20, "conduction_bottom_at": "near k = (0.24, 0.05, −0.04)", "distance_to_the_next_conduction_band_eV": 1.76, "hole_mass_mₑ": 3.2, "hole_masses_by_direction_mₑ": {"along a": 2.1, "along b": 3.5, "normal to the ab plane": 6.2}, "hole_density_of_states_mass_mₑ": 9.2, "effective_density_of_valence_states_at_300_K_per_cm3": 7e+20, "valence_top_at": "zone-boundary point k = (0.5, 0.5, 0)", "distance_to_the_next_valence_band_eV": 0.0}, "ground_state": {"method": "r²SCAN", "program": "dft", "energy_above_hull_meV_per_atom": 0, "magnetic_order": "none"}, "run_times": {"this_property": ["r²SCAN single point with band energies, 5 runs (16 atoms, 45 k-points): from 8 s (bands at 72 k-points) to 29 s (bands at 265 k-points) on 16 vCPUs (Intel Xeon), summing to 1.8 min.", "r²SCAN single point with band energies, 2 runs (16 atoms, 45 k-points): 10 s (bands at 1 k-point) and 18 s (bands at 27 k-points) on 4 vCPUs (Intel Xeon).", "BoltzTraP2, band interpolation and Boltzmann transport (16 atoms, 5 bands, 604 irreducible k-points): 24 s on 4 vCPUs (AMD EPYC).", "Together these used 32 vCPU-minutes."]}}